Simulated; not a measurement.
{"material": "amorphous Hf₆₈Al₂₀Zr₁₂ oxynitride with 28% N", "family": "amorphous high-κ oxides", "design": {"base": "Hf", "second": "Zr", "second_percent": 12, "third": "Al", "third_percent": 20, "fourth": null, "fourth_percent": 0, "nitrogen": 28}, "nominal_atomic_percent": {"Al": 7.5, "Hf": 25.5, "N": 17.5, "O": 45.0, "Zr": 4.5}, "method": "The learned potential PET-MAD-S 1.6 cooled 6 melts of about 100 atoms (starting temperature 4200 to 4500 K) at 93 to 99 K/ps, with its pressure corrected to DFT's, to 45% of their starting temperature, and then to 300 K in a few ps. r²SCAN+rVV10 then relaxed each glass's atoms and volume at 0 K. Springs kept the hot anions from pairing. So fast a quench leaves more disorder than a real glass has, and the composition may really crystallise or unmix. VASP then calculated the cells in r²SCAN+rVV10 at one k-point, without spin. A cell counts as relaxed if no force is over 0.15 eV/Å. A learned potential proposes how the ions follow a strain or a field, and directions in which it slides are pinned. That can leave one cell's modulus a fifth too high. The moduli are Voigt's averages, an upper bound. Neighbours are counted within 1.32 times the cation's usual distance to its three nearest anions, and their means are over the cations. The mean bond length averages each kind of bond's median. The formation energy is from the elements' crystals and molecules, whose runs had their own cutoff and k-meshes, with no correction. The electrons' responses are plain r²SCAN's. The spectrum is of independent electrons on a finer mesh, with the empty bands raised by HSE06's shift. Tauc's line is fitted where α is 30,000 to 200,000 per cm, and no gap is given where it ends well below the cells' lowest transitions. The index is at 633 nm, from ε∞ in a finite field, with that spectrum's dispersion.", "check_against_measurements": {"summary": "Against measurements on dense films and bulk glasses of oxides and oxynitrides, this method's mean error, and its root-mean-square error in a change, were: density 1% low and 5% (45 cases); Young's modulus 18% low and 21% (29 cases); index 1% high and 3% (34 cases); dielectric constant κ 3% low and 37% (76 cases); Tauc gap 13% low and 23% (31 cases, and 1 with no value). Over amorphous materials of all sorts, they were 1% high and 2% for 50 bond lengths, and 1% high and 13% for 53 coordination numbers. No formation energy or thermal conductivity was compared.", "properties": {"density": {"bar": "met", "least_change_taken_as_resolved": "12%"}, "Young's modulus": {"bar": "missed, with an error in a change of 21% (23% among films), against a bar of 11% and 64% for predicting no change", "least_change_taken_as_resolved": "26%"}, "refractive index": {"bar": "missed, with an error in a change of 4.1% among films, against a bar of 3.5% and 19% for predicting no change", "least_change_taken_as_resolved": "7%"}, "dielectric constant κ": {"bar": "missed, with an error in a change of 37% (45% among films), against a bar of 15% and 90% for predicting no change", "least_change_taken_as_resolved": "57%"}, "Tauc gap": {"bar": "missed, with an error in a change of 23%, against a bar of 9% and 39% for predicting no change", "least_change_taken_as_resolved": "26%"}, "mean bond length": {"bar": "missed, with an error in a change of 2.7% among films, against a bar of 2% and 22% for predicting no change", "least_change_taken_as_resolved": "4%"}, "mean coordination number": {"bar": "missed, with an error in a change of 13% (15% among films), against a bar of 10% and 69% for predicting no change", "least_change_taken_as_resolved": "17%"}}}, "density_g_per_cm3": {"mean": 8.299, "standard_error": 0.073, "cells": 6}, "youngs_modulus_gpa": {"mean": 163.567, "standard_error": 4.815, "cells": 6}, "refractive_index": {"mean": 2.264, "standard_error": 0.013, "cells": 4}, "static_dielectric_constant": {"mean": 21.249, "standard_error": 0.457, "cells": 4}, "tauc_gap_ev": {"mean": 3.625, "standard_error": 0.139, "cells": 4}, "mean_coordination": {"mean": 5.791, "standard_error": 0.062, "cells": 6}, "mean_bond_length_angstrom": {"mean": 2.086, "standard_error": 0.005, "cells": 6}, "formation_energy_ev_per_atom": {"mean": -3.03, "standard_error": 0.013, "cells": 6}, "reuss_lower_bound_on_youngs_modulus_gpa": 146.911, "neighbours": {"Al": {"N": {"number": 0.889, "median_distance_angstrom": 1.887}, "O": {"number": 3.6, "median_distance_angstrom": 1.801}}, "Hf": {"N": {"number": 2.033, "median_distance_angstrom": 2.131}, "O": {"number": 4.052, "median_distance_angstrom": 2.126}}, "N": {"Al": {"number": 0.381, "median_distance_angstrom": 1.887}, "Hf": {"number": 2.962, "median_distance_angstrom": 2.131}, "Zr": {"number": 0.533, "median_distance_angstrom": 2.191}}, "O": {"Al": {"number": 0.6, "median_distance_angstrom": 1.801}, "Hf": {"number": 2.296, "median_distance_angstrom": 2.126}, "Zr": {"number": 0.422, "median_distance_angstrom": 2.169}}, "Zr": {"N": {"number": 2.074, "median_distance_angstrom": 2.191}, "O": {"number": 4.222, "median_distance_angstrom": 2.169}}}, "spectrum": {"note": "Near and below the gap it includes the defect states that so fast a quench leaves.", "photon_energy_ev": [2.6, 3.1, 3.6, 4.1, 4.6, 5.1, 5.6, 6.1, 6.6], "epsilon_2": [0.0, 0.0, 0.016, 0.316, 1.129, 2.015, 3.109, 4.121, 4.723]}, "notes_on_the_results": {"remarks": ["HSE06's highest filled and lowest empty levels at Γ, which may be a defect's, lie 3.48, 3.71, 4.13, 3.79 eV apart in the cells. It puts the six levels on each side of the gap 0.86 eV further apart, on average, than r²SCAN does.", "Tauc's line is fitted to the cells' mean r²SCAN spectrum of independent electrons, raised by that much, where α is 30,000 to 200,000 cm⁻¹. α first reaches 10,000 cm⁻¹ at 3.90 eV and 100,000 cm⁻¹ at 4.65 eV.", "The cells' own indices are 2.265, 2.259, 2.234, 2.297, and those cells' mean density is 8.337 g/cm³."]}, "run_times": ["melt and quench on the learned potential PET-MAD-S 1.6 (with VASP's single points, to correct its pressure), 6 runs (99 to 101 atoms): 3,632 to 4,183 s each on 4 vCPUs (Intel Xeon).", "r²SCAN+rVV10 relaxation in VASP, 6 runs (99 to 101 atoms): 488 to 1,072 s each on 16 vCPUs (AMD EPYC).", "r²SCAN response to a field in VASP, 4 runs (99 to 101 atoms): 995 to 2,049 s each on 16 vCPUs (AMD EPYC, Intel Xeon).", "r²SCAN+rVV10 force constants in VASP, 4 runs (99 to 101 atoms): 486 to 702 s each on 16 vCPUs (AMD EPYC, Intel Xeon).", "r²SCAN+rVV10 elastic constants in VASP, 6 runs (99 to 101 atoms): 633 to 1,737 s each on 16 vCPUs (AMD EPYC, Intel Xeon).", "HSE06 levels in VASP, 4 runs (99 to 101 atoms): 155 to 242 s each on 16 vCPUs (AMD EPYC, Intel Xeon).", "r²SCAN optical spectrum in VASP, 4 runs (99 to 101 atoms): 460 to 571 s each on 16 vCPUs (AMD EPYC, Intel Xeon)."]}